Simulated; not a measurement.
{"series": "Wet etching by HF, with 3 further water molecules: Ge(SiH₃)–SiH₃, with H or OH on the centre", "what_changes": "the number of OH groups on the centre", "about": "These values are gathered from the members' own records, and the series may have further members that aren't given here. A pair of members is compared in the methods that have both. The methods disagree on it if two put it in opposite orders, each by more than any stated margin, and it's otherwise too close to tell if one is within that margin. Signs are counted likewise. A percentage is null where the mean size is within the margin. Agreement between methods doesn't show that they're right.", "quantities": [{"quantity": "the free-energy barrier at 25 °C, in kJ/mol, as the largest rise from the separate reactants, their complex or an intermediate", "methods_and_checks": ["Each cluster is a free molecule, whose name gives the bond that breaks after a dash, or as atoms 1 and 2 of its SMILES, and one step's rate isn't a film's etch rate. The functionals' values are def2-TZVPD single points by PySCF 2.15.1, in SMD water unless another continuum is named, on B3LYP-D4's structures, which a learned potential proposed, and with B3LYP-D4's vibrations. Any CCSD(T) is Psi4 1.11's DLPNO, with MP2's correction to the basis limit and ωB97M-V's solvation. The separate reactants are the cluster alone, and the etchant with its waters, each at 1 mol/L but for water, which is pure. Every method's barrier is along the path whose top is the lowest found by ωB97M-V, though it may start from a minimum beside that path, and every method's highest free energy is on that same path, which needn't be the lowest by the other methods. These calculations missed their check against measurements. ωB97M-V's barriers are 13 kJ/mol (17%) off on average for molecules in water, and order 49 of 53 clearly different pairs rightly, but its differences are about as far off as the measured ones are large. Against films' etch rates it's 27 kJ/mol (30%) off for Si, Ge and their compounds, and 44 (54%) too low for metals' oxides. It orders only 24 of 35 clear pairs of films rightly, and wrongly makes nitride faster than silica in dilute HF, and Ge slower than Si in H₂O₂."], "members": [{"member": "GeH₂(SiH₃)–SiH₃", "note": "Direct.", "ωB97M-V": 173.9, "PBE0-D3(BJ)": 172.6, "r²SCAN-D4": 169.3, "LC-ωPBE-D3(BJ)": 180.8, "CCSD(T)": 192.5, "ωB97M-V in C-PCM": 182.8}, {"member": "GeH(SiH₃)(OH)–SiH₃", "note": "Associative.", "ωB97M-V": 156.5, "PBE0-D3(BJ)": 154.8, "r²SCAN-D4": 148.8, "LC-ωPBE-D3(BJ)": 167.8, "ωB97M-V in C-PCM": 164.0}, {"member": "Ge(SiH₃)(OH)₂–SiH₃", "note": "Associative.", "ωB97M-V": 148.5, "PBE0-D3(BJ)": 145.5, "r²SCAN-D4": 142.8, "LC-ωPBE-D3(BJ)": 162.8, "CCSD(T)": 163.9, "ωB97M-V in C-PCM": 153.8}], "agreement": {"margin": 4.0, "all methods": {"on_each_member's_sign": {"agree": 3, "disagree": 0}, "on_each_pair's_order": {"agree": 3, "disagree": 0}}, "PBE0-D3(BJ) against ωB97M-V": {"on_each_member's_sign": {"agree": 3, "disagree": 0}, "on_each_pair's_order": {"agree": 3, "disagree": 0}, "mean_difference": -2.0, "mean_absolute_difference_as_percent_of_the_mean_size": 1.3, "mean_absolute_difference_in_changes_between_members_as_percent_of_their_mean_size": 6.7}, "r²SCAN-D4 against ωB97M-V": {"on_each_member's_sign": {"agree": 3, "disagree": 0}, "on_each_pair's_order": {"agree": 3, "disagree": 0}, "mean_difference": -6.0, "mean_absolute_difference_as_percent_of_the_mean_size": 3.8, "mean_absolute_difference_in_changes_between_members_as_percent_of_their_mean_size": 12.2}, "LC-ωPBE-D3(BJ) against ωB97M-V": {"on_each_member's_sign": {"agree": 3, "disagree": 0}, "on_each_pair's_order": {"agree": 3, "disagree": 0}, "mean_difference": 10.8, "mean_absolute_difference_as_percent_of_the_mean_size": 6.8, "mean_absolute_difference_in_changes_between_members_as_percent_of_their_mean_size": 29.1}, "ωB97M-V in C-PCM against ωB97M-V": {"on_each_member's_sign": {"agree": 3, "disagree": 0}, "on_each_pair's_order": {"agree": 3, "disagree": 0}, "mean_difference": 7.23, "mean_absolute_difference_as_percent_of_the_mean_size": 4.5, "mean_absolute_difference_in_changes_between_members_as_percent_of_their_mean_size": 14.2}, "CCSD(T) against ωB97M-V": {"on_each_member's_sign": {"agree": 2, "disagree": 0}, "on_each_pair's_order": {"agree": 1, "disagree": 0}, "mean_difference": 17.0, "mean_absolute_difference_as_percent_of_the_mean_size": 10.5, "mean_absolute_difference_in_changes_between_members_as_percent_of_their_mean_size": 12.6}}}, {"quantity": "the path's highest free energy above the separate reactants at 25 °C, in kJ/mol", "methods_and_checks": ["Each cluster is a free molecule, whose name gives the bond that breaks after a dash, or as atoms 1 and 2 of its SMILES, and one step's rate isn't a film's etch rate. The functionals' values are def2-TZVPD single points by PySCF 2.15.1, in SMD water unless another continuum is named, on B3LYP-D4's structures, which a learned potential proposed, and with B3LYP-D4's vibrations. Any CCSD(T) is Psi4 1.11's DLPNO, with MP2's correction to the basis limit and ωB97M-V's solvation. The separate reactants are the cluster alone, and the etchant with its waters, each at 1 mol/L but for water, which is pure. Every method's barrier is along the path whose top is the lowest found by ωB97M-V, though it may start from a minimum beside that path, and every method's highest free energy is on that same path, which needn't be the lowest by the other methods. These calculations missed their check against measurements. ωB97M-V's barriers are 13 kJ/mol (17%) off on average for molecules in water, and order 49 of 53 clearly different pairs rightly, but its differences are about as far off as the measured ones are large. Against films' etch rates it's 27 kJ/mol (30%) off for Si, Ge and their compounds, and 44 (54%) too low for metals' oxides. It orders only 24 of 35 clear pairs of films rightly, and wrongly makes nitride faster than silica in dilute HF, and Ge slower than Si in H₂O₂."], "members": [{"member": "GeH₂(SiH₃)–SiH₃", "ωB97M-V": 173.9, "PBE0-D3(BJ)": 172.6, "r²SCAN-D4": 169.3, "LC-ωPBE-D3(BJ)": 180.8, "CCSD(T)": 192.5, "ωB97M-V in C-PCM": 182.8}, {"member": "GeH(SiH₃)(OH)–SiH₃", "ωB97M-V": 156.5, "PBE0-D3(BJ)": 154.8, "r²SCAN-D4": 148.8, "LC-ωPBE-D3(BJ)": 167.8, "ωB97M-V in C-PCM": 164.0}, {"member": "Ge(SiH₃)(OH)₂–SiH₃", "ωB97M-V": 148.5, "PBE0-D3(BJ)": 145.5, "r²SCAN-D4": 142.8, "LC-ωPBE-D3(BJ)": 162.8, "CCSD(T)": 163.9, "ωB97M-V in C-PCM": 153.8}], "agreement": {"margin": 4.0, "all methods": {"on_each_member's_sign": {"agree": 3, "disagree": 0}, "on_each_pair's_order": {"agree": 3, "disagree": 0}}, "PBE0-D3(BJ) against ωB97M-V": {"on_each_member's_sign": {"agree": 3, "disagree": 0}, "on_each_pair's_order": {"agree": 3, "disagree": 0}, "mean_difference": -2.0, "mean_absolute_difference_as_percent_of_the_mean_size": 1.3, "mean_absolute_difference_in_changes_between_members_as_percent_of_their_mean_size": 6.7}, "r²SCAN-D4 against ωB97M-V": {"on_each_member's_sign": {"agree": 3, "disagree": 0}, "on_each_pair's_order": {"agree": 3, "disagree": 0}, "mean_difference": -6.0, "mean_absolute_difference_as_percent_of_the_mean_size": 3.8, "mean_absolute_difference_in_changes_between_members_as_percent_of_their_mean_size": 12.2}, "LC-ωPBE-D3(BJ) against ωB97M-V": {"on_each_member's_sign": {"agree": 3, "disagree": 0}, "on_each_pair's_order": {"agree": 3, "disagree": 0}, "mean_difference": 10.8, "mean_absolute_difference_as_percent_of_the_mean_size": 6.8, "mean_absolute_difference_in_changes_between_members_as_percent_of_their_mean_size": 29.1}, "ωB97M-V in C-PCM against ωB97M-V": {"on_each_member's_sign": {"agree": 3, "disagree": 0}, "on_each_pair's_order": {"agree": 3, "disagree": 0}, "mean_difference": 7.23, "mean_absolute_difference_as_percent_of_the_mean_size": 4.5, "mean_absolute_difference_in_changes_between_members_as_percent_of_their_mean_size": 14.2}, "CCSD(T) against ωB97M-V": {"on_each_member's_sign": {"agree": 2, "disagree": 0}, "on_each_pair's_order": {"agree": 1, "disagree": 0}, "mean_difference": 17.0, "mean_absolute_difference_as_percent_of_the_mean_size": 10.5, "mean_absolute_difference_in_changes_between_members_as_percent_of_their_mean_size": 12.6}}}, {"quantity": "the free energy of the whole reaction with the neutral reagent, between separate molecules with no explicit water at 25 °C, in kJ/mol", "methods_and_checks": ["Each cluster is a free molecule, whose name gives the bond that breaks after a dash, or as atoms 1 and 2 of its SMILES, and one step's rate isn't a film's etch rate. The functionals' values are def2-TZVPD single points by PySCF 2.15.1, in SMD water unless another continuum is named, on B3LYP-D4's structures, which a learned potential proposed, and with B3LYP-D4's vibrations. Any CCSD(T) is Psi4 1.11's DLPNO, with MP2's correction to the basis limit and ωB97M-V's solvation. The separate reactants are the cluster alone, and the etchant with its waters, each at 1 mol/L but for water, which is pure.", "Against eight measured equilibria, ωB97M-V's net reactions are 28 kJ/mol (109%) too favourable for the four in which HF replaces a borate's OH, and 6 (47%) off on average for the rest.", "Against the NBS tables (Wagman et al., J. Phys. Chem. Ref. Data 11, Suppl. 2, 1982), ωB97M-V in SMD hydrates a lone HF 14 kJ/mol (43%) too weakly, and a water 4 kJ/mol (16%) too strongly, which by itself makes the side with HF too high."], "members": [{"member": "GeH₂(SiH₃)–SiH₃", "ωB97M-V": -35.2, "PBE0-D3(BJ)": -17.0, "r²SCAN-D4": -30.0, "LC-ωPBE-D3(BJ)": -25.3, "CCSD(T)": -23.0, "ωB97M-V in C-PCM": -32.1}, {"member": "GeH(SiH₃)(OH)–SiH₃", "ωB97M-V": -66.9, "PBE0-D3(BJ)": -48.3, "r²SCAN-D4": -63.2, "LC-ωPBE-D3(BJ)": -57.2, "CCSD(T)": -56.2, "ωB97M-V in C-PCM": -65.5}, {"member": "Ge(SiH₃)(OH)₂–SiH₃", "ωB97M-V": -73.9, "PBE0-D3(BJ)": -56.6, "r²SCAN-D4": -72.8, "LC-ωPBE-D3(BJ)": -64.5, "CCSD(T)": -65.0, "ωB97M-V in C-PCM": -73.4}], "agreement": {"margin": 4.0, "all methods": {"on_each_member's_sign": {"agree": 3, "disagree": 0}, "on_each_pair's_order": {"agree": 3, "disagree": 0}}, "PBE0-D3(BJ) against ωB97M-V": {"on_each_member's_sign": {"agree": 3, "disagree": 0}, "on_each_pair's_order": {"agree": 3, "disagree": 0}, "mean_difference": 18.0, "mean_absolute_difference_as_percent_of_the_mean_size": 30.7, "mean_absolute_difference_in_changes_between_members_as_percent_of_their_mean_size": 3.4}, "r²SCAN-D4 against ωB97M-V": {"on_each_member's_sign": {"agree": 3, "disagree": 0}, "on_each_pair's_order": {"agree": 3, "disagree": 0}, "mean_difference": 3.33, "mean_absolute_difference_as_percent_of_the_mean_size": 5.7, "mean_absolute_difference_in_changes_between_members_as_percent_of_their_mean_size": 10.6}, "LC-ωPBE-D3(BJ) against ωB97M-V": {"on_each_member's_sign": {"agree": 3, "disagree": 0}, "on_each_pair's_order": {"agree": 3, "disagree": 0}, "mean_difference": 9.67, "mean_absolute_difference_as_percent_of_the_mean_size": 16.5, "mean_absolute_difference_in_changes_between_members_as_percent_of_their_mean_size": 1.3}, "CCSD(T) against ωB97M-V": {"on_each_member's_sign": {"agree": 3, "disagree": 0}, "on_each_pair's_order": {"agree": 3, "disagree": 0}, "mean_difference": 10.6, "mean_absolute_difference_as_percent_of_the_mean_size": 18.1, "mean_absolute_difference_in_changes_between_members_as_percent_of_their_mean_size": 8.5}, "ωB97M-V in C-PCM against ωB97M-V": {"on_each_member's_sign": {"agree": 3, "disagree": 0}, "on_each_pair's_order": {"agree": 3, "disagree": 0}, "mean_difference": 1.67, "mean_absolute_difference_as_percent_of_the_mean_size": 2.8, "mean_absolute_difference_in_changes_between_members_as_percent_of_their_mean_size": 6.7}}}]}